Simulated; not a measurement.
{"property": "formation energy and charge levels of a defect in a 2D semiconductor or insulator", "host": "monolayer SnS₂ (1T)", "formula": "SnS2", "defect": "Nb on a site of Sn", "symbol": "Nb_Sn", "series": ["Atoms on a site of Sn, in monolayer SnS₂, with what is put in changing", "Monolayers with Nb on the site of a cation, with the host changing"], "method": "Plane-wave PAW DFT in our DFT code, on a free-standing monolayer that repeats only in its plane, with no symmetry and no vibrations. r²SCAN+rVV10 made 48 rough relaxations in a cell of 36 sites at one k-point, from different sites, remade bonds, random moves and net spins, and from the lowest neutral shapes among 120 relaxations in the learned potential PET-MAD and in another. r²SCAN+rVV10 relaxed the lowest few at each charge in the main cell of 108 sites at Γ, and HSE06, which has no dispersion here, relaxed the lowest few of those, and each charge's shape at the next. r²SCAN+rVV10 also tried HSE06's lowest. rev-vdW-DF2 relaxed only r²SCAN+rVV10's lowest, or failing that HSE06's. Each of these three functionals has its own lattice, which is held. Forces were brought under 0.025 eV/Å. The charges from −2 to +2 were tried. The screened hybrid is a single point on HSE06's structure. It is r²SCAN with a share of exact exchange that follows the sheet's calculated screening, from 13% at short range to 100% at long range. Spin–orbit coupling is only in the values that name it, which are single points with any moment along the normal. Each listed charge's lowest state in the main cell was tested by our DFT code's search for lower electronic states. A charged cell is corrected to a lone defect by our own form of the dielectric-slab correction (after Komsa and others, Phys. Rev. X 4, 031044), with r²SCAN+rVV10's static polarisabilities and the far atoms' potentials. VASP 6.6.1 repeated r²SCAN+rVV10's structures as single points.", "lab_check_and_known_error": "This kind missed its lab check for levels, sites and ionisation energies, and passed it for the type of doping. The levels were measured by tunnelling in Mo and W dichalcogenides on substrates, while these sheets are free, and are themselves uncertain by 0.1 to 0.35 eV. With spin–orbit shifts added, HSE06's one-electron levels missed 21 measured depths by 0.30 eV on average (14% of the gap, against a mark of 10%), mostly by being shallower, and ordered 87% of clearly different pairs rightly. Its charge transition levels missed 12 by 0.29 eV (15%), the screened hybrid's by 0.27 (14%), and both ordered only 55% rightly. HSE06 had the measured type of doping in 24 of 26 cases, and the site, shape or spin in 10 of 14, some of them measured on thicker crystals, and two hosts' ionisation energies missed by 3% on average. Before doubtful measurements were set aside those were 25 of 29, 10 of 15 and, for three hosts, 6%. No formation energy was checked against a measurement. In r²SCAN+rVV10, and mostly in Mo and W dichalcogenides, a cell about twice as large moved formation energies and levels by 0.02 eV on average (under 1% of the mean energy or gap), though a shallow carrier's can move by 0.2. In that functional VASP repeated 49 formation energies to 0.02 eV on average (0.7% of their mean size), and 99 levels to under 0.01 eV (0.3% of the gap). In 59 cases from across this kind, a search with three times the starts found an HSE06 state that was over 0.1 eV lower (4% of a typical gap) at 10 of 195 charges, by up to 0.85 eV, though at none in a Mo or W dichalcogenide.", "definitions": "A defect counts as named while its guests stay near their sites and no other atom leaves its own by most of a bond. Other defects of the same atoms, such as swaps, weren't searched in full. Charge transition levels are thermodynamic, between the lowest shapes and spins found at each charge, and include the weakly screened energy of charging a sheet in vacuum. Of the band gaps, only the screened hybrid's and G₀W₀'s have that energy too, so a level just beyond another method's edge (a negative depth) can be inside a free sheet's gap. The screened hybrid's depths can be a few tenths of an eV too large, as its gap is mostly wider than G₀W₀'s and lacks spin–orbit coupling. A substrate or a dielectric would narrow the gap, and make donors and acceptors shallower. A carrier spreads over the cell if its mean weight on the outer half of the atoms is over 60% of that on all. A charge that is only such a carrier isn't counted, and a method that doesn't hold a charge has no value for its levels. A defect that is positive at mid-gap acts as a donor, and one that is negative as an acceptor, while a neutral one may still be a deep trap. There two charges are given where a level lies within 0.1 eV, and a neutral defect's spread carrier counts as given up. The screening length is 2π times the in-plane polarisability. One-electron levels are Kohn–Sham eigenvalues above that method's valence band, aligned by the far atoms with no charge correction. They're among the ten bands on either side of the last filled one, less those that spread over the cell. Without spin or spin–orbit coupling each holds two electrons. HSE06's solid reservoirs have r²SCAN+rVV10's cells, which are scaled to its own minimum unless they hold layers, chains or molecules. In a limit that is rich in one of the host's elements, the monolayer sets the other's, and no further compound is considered. A method in which the monolayer is unstable against its elements has no such limits. Heights count from the bent sheet, and nearest atoms are in Å from the defect's middle, with z along the normal. Moments are Hirshfeld's. A small v is a vacancy.", "notes": ["At the charge +2, r²SCAN+rVV10 didn't hold a further hole at the defect.", "In HSE06 the level to the charge -2 lies well inside the conduction band, and isn't listed."], "host_values": {"lattice_constants_Å": {"HSE06": [3.66], "r²SCAN+rVV10": [3.655], "rev-vdW-DF2": [3.683]}, "bonds_in_HSE06_Å": {"Sn–S": [2.56]}, "band_gap_eV": {"HSE06": 2.52, "screened hybrid": 3.58, "r²SCAN+rVV10": 1.95, "rev-vdW-DF2": 1.48, "r²SCAN+rVV10 with spin–orbit coupling": 1.96, "G₀W₀ from r²SCAN, on HSE06's structure": 3.38}, "valence_band_from_the_vacuum_eV": {"HSE06": -7.44, "screened hybrid": -8.03, "r²SCAN+rVV10": -7.11, "rev-vdW-DF2": -6.95, "r²SCAN+rVV10 with spin–orbit coupling": -7.11}, "static_screening_length_in_r²SCAN+rVV10_Å": 46.2, "carriers_trapped_by_the_perfect_sheet": {"about": "In the same cells and methods, the sheet with no defect was searched for a pair of holes or of electrons that traps itself, from joined atoms and broken bonds, and in HSE06 for a single carrier, from a few distortions. A positive depth means that they are lower trapped than in the band, and a negative one that the state is metastable. No barrier to trapping was calculated, and none of this was checked against a measurement.", "states": [{"carriers": "two holes", "structure_in_HSE06": "Of the host's atoms, these have drawn together: S–S from 3.66 to 2.11 Å. Of the host's atoms, these have drawn apart: S–Sn from 2.56 to 3.73 Å and S–Sn from 2.56 to 3.74 Å. The sheet bends by 0.2 Å across the cell.", "transition": "(+2/0)", "above_the_valence_band_eV": {"HSE06": 0.08, "screened hybrid": 0.51, "r²SCAN+rVV10": -0.37}}]}, "formation_energy_eV_per_formula_unit": {"HSE06": -1.36, "r²SCAN+rVV10": -1.38, "rev-vdW-DF2": -1.11}}, "formation_energy_when_neutral_eV": {"from bcc Nb and α-Sn": {"HSE06": -1.33, "r²SCAN+rVV10": -1.15, "rev-vdW-DF2": -1.17, "r²SCAN+rVV10 in VASP": -1.17}, "on the two limits": "They are lower bounds, since a guest's own compounds with the host's elements may form first, which can raise them by several eV.", "Sn-rich, with Nb from bcc Nb": {"HSE06": -1.33, "r²SCAN+rVV10": -1.15, "rev-vdW-DF2": -1.17}, "S-rich, with Nb from bcc Nb": {"HSE06": -2.69, "r²SCAN+rVV10": -2.53, "rev-vdW-DF2": -2.27}}, "charge_with_the_Fermi_level_at_mid_gap": {"HSE06": "+1 or 0", "screened hybrid": "+1 or 0", "r²SCAN+rVV10": "+1 or 0", "rev-vdW-DF2": "+1 or 0"}, "charges_stable_within_the_gap": {"HSE06": [1, 0, -1], "screened hybrid": [1, 0, -1]}, "charge_transition_levels": [{"transition": "(+1/0)", "from_the_vacuum_eV": {"HSE06": -6.24, "screened hybrid": -6.32, "r²SCAN+rVV10": -6.19, "rev-vdW-DF2": -6.2, "r²SCAN+rVV10 with spin–orbit coupling": -6.19, "r²SCAN+rVV10 in VASP": -6.19}, "above_the_valence_band_eV": {"HSE06": 1.2, "screened hybrid": 1.71, "r²SCAN+rVV10": 0.92, "rev-vdW-DF2": 0.75, "r²SCAN+rVV10 with spin–orbit coupling": 0.92}, "below_the_conduction_band_eV": {"HSE06": 1.32, "screened hybrid": 1.87, "r²SCAN+rVV10": 1.03, "rev-vdW-DF2": 0.74, "r²SCAN+rVV10 with spin–orbit coupling": 1.03}}, {"transition": "(0/-1)", "from_the_vacuum_eV": {"HSE06": -5.44, "screened hybrid": -5.5, "r²SCAN+rVV10": -5.45, "rev-vdW-DF2": -5.48, "r²SCAN+rVV10 with spin–orbit coupling": -5.44, "r²SCAN+rVV10 in VASP": -5.45}, "above_the_valence_band_eV": {"HSE06": 2.0, "screened hybrid": 2.52, "r²SCAN+rVV10": 1.67, "rev-vdW-DF2": 1.46, "r²SCAN+rVV10 with spin–orbit coupling": 1.67}, "below_the_conduction_band_eV": {"HSE06": 0.52, "screened hybrid": 1.06, "r²SCAN+rVV10": 0.29, "rev-vdW-DF2": 0.02, "r²SCAN+rVV10 with spin–orbit coupling": 0.29}}], "agreement_of_the_methods": "HSE06, r²SCAN+rVV10 and rev-vdW-DF2 agree on the sign of the formation energy from the elements, and span 0.18 eV, or 14% of the largest. HSE06, screened hybrid, r²SCAN+rVV10 and rev-vdW-DF2 agree on its charge at mid-gap, though a level lies close to there. From the vacuum, the 4 functionals' (+1/0) levels span 0.13 eV, or 5% of HSE06's gap. From the vacuum, the 4 functionals' (0/-1) levels span 0.06 eV, or 2% of HSE06's gap.", "states": [{"charge": 1, "method": "HSE06", "net_spin_μB": 0, "structure": "One Nb lies 0.55 Å along the normal from a site of Sn, with 6 S at 2.33 (×3) and 2.67 (×3) Å.", "Bader_charges_e": ["Nb +2.09"], "one_electron_levels_in_the_gap_eV": {"HSE06": ["2.00 (×2): empty, 50% on S, 27% on Nb, 23% on Sn"], "r²SCAN+rVV10 with spin–orbit coupling": ["1.43 (×4): empty"]}, "charge_correction_eV": 0.59, "nearest_atoms": ["Nb 0.00 0.00 0.65", "S 1.66 0.96 -1.21", "S 0.00 -1.92 -1.21", "S -1.67 0.96 -1.21", "S 1.82 -1.05 1.63", "S 0.00 2.11 1.63", "S -1.83 -1.05 1.63", "Sn -1.89 3.17 0.00", "Sn -3.69 0.05 0.00", "Sn 1.88 3.17 -0.01", "Sn -1.80 -3.22 -0.01", "Sn 3.69 0.05 -0.01", "Sn 1.80 -3.22 -0.01"]}, {"charge": 0, "method": "HSE06", "net_spin_μB": 1, "structure": "One Nb lies 0.30 Å along the normal and 0.11 Å sideways from a site of Sn, with 6 S at 2.38, 2.45 (×2), 2.55 (×2) and 2.68 Å and 2 Sn at 3.58 Å.", "largest_moments_μB": ["Nb 0.69"], "Bader_charges_e": ["Nb +1.99"], "one_electron_levels_in_the_gap_eV": {"HSE06": ["0.97: up, filled, 46% on Nb, 41% on S, 13% on Sn", "2.10: up, empty, 48% on S, 29% on Nb, 23% on Sn", "2.24: down, empty, 53% on S, 27% on Sn, 21% on Nb", "2.32: down, empty, 57% on S, 30% on Sn, 13% on Nb"], "r²SCAN+rVV10 with spin–orbit coupling": ["1.06: filled", "1.52: empty", "1.66: empty", "1.73: empty"]}, "nearest_atoms": ["Nb 0.00 0.00 0.35", "S 1.74 -1.00 1.62", "S 1.64 1.05 -1.30", "S -0.10 -1.94 -1.31", "S -1.81 1.04 -1.33", "S -1.92 -1.02 1.48", "S -0.08 2.17 1.49", "Sn 3.57 0.10 0.03", "Sn 1.70 -3.14 0.02", "Sn -1.93 3.20 -0.03", "Sn -3.74 0.07 -0.03", "Sn 1.74 3.23 0.03", "Sn -1.93 -3.12 0.02"]}, {"charge": -1, "method": "HSE06", "net_spin_μB": 2, "structure": "One Nb lies on a site of Sn, with 6 S at 2.52 Å.", "largest_moments_μB": ["Nb 1.24"], "Bader_charges_e": ["Nb +1.84"], "one_electron_levels_in_the_gap_eV": {"HSE06": ["1.34 (×2): up, filled, 48% on Nb, 37% on S, 15% on Sn"], "r²SCAN+rVV10 with spin–orbit coupling": ["1.26: filled", "1.29: filled"]}, "charge_correction_eV": 0.6, "nearest_atoms": ["Nb 0.00 0.00 0.01", "S 1.81 1.05 -1.41", "S 0.00 -2.09 -1.41", "S -1.81 1.05 -1.40", "S 0.00 2.09 1.43", "S 1.81 -1.05 1.43", "S -1.81 -1.05 1.43", "Sn -1.82 3.15 0.01", "Sn 3.64 0.00 0.01", "Sn 1.82 3.15 0.01", "Sn -1.82 -3.15 0.01", "Sn -3.64 0.00 0.01", "Sn 1.82 -3.15 0.01"]}], "run_times": ["r²SCAN+rVV10 single point in our DFT code (36 atoms): 12 s on 4 vCPUs (AMD EPYC).", "r²SCAN+rVV10 rough relaxations of the search, up to eight in turn, in our DFT code, 12 runs (36 atoms): 37 to 666 s each on 4 vCPUs (AMD EPYC 9755).", "relaxations with a learned potential, and not DFT (36 atoms): 11 s on one shared H100.", "relaxations with the learned potential PET-MAD, and not DFT (36 atoms): 57 s on 16 vCPUs (Intel Xeon).", "r²SCAN+rVV10 single point in our DFT code, 6 runs (108 atoms): 27 to 190 s each on 16 vCPUs (AMD EPYC, AMD EPYC 9755, Intel Xeon 6975P-C, Intel Xeon Platinum 8259CL).", "r²SCAN+rVV10 relaxation in our DFT code, 10 runs (108 atoms): 104 to 475 s each on 16 vCPUs (AMD EPYC 9755, Intel Xeon 6975P-C).", "HSE06 single point in our DFT code (108 atoms): 14 s on one H100.", "HSE06 relaxation in our DFT code, 9 runs (108 atoms): 12 to 26 s each on one H100.", "HSE06 search for a lower electronic state in our DFT code, 4 runs (108 atoms): 28 to 44 s each on one H100.", "r²SCAN+rVV10 search for a lower electronic state in our DFT code, 5 runs (108 atoms): 216 to 797 s each on 16 vCPUs (AMD EPYC 9755, Intel Xeon 6975P-C).", "screened hybrid single point in our DFT code (108 atoms): 26 s on one H200.", "screened hybrid single point with a search for a lower electronic state in our DFT code, 4 runs (108 atoms): 33 to 110 s each on one H100.", "rev-vdW-DF2 single point in our DFT code (108 atoms): 23 s on 16 vCPUs (AMD EPYC).", "rev-vdW-DF2 relaxation with a search for a lower electronic state in our DFT code, 4 runs (108 atoms): 95 to 275 s each on 16 vCPUs (Intel Xeon 6975P-C).", "r²SCAN+rVV10 spin–orbit single point in our DFT code (108 atoms): 13 s on one H200.", "r²SCAN+rVV10 spin–orbit single point with a search for a lower electronic state in our DFT code, 4 runs (108 atoms): 16 to 42 s each on one H100."]}